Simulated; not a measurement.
{"formula": "K2Na2Sn3S8", "space_group": "C2/c", "property": "Bader charges", "method": {"name": "r²SCAN+rVV10, with Bader's analysis of the density", "program": "our DFT code", "known_error": "In our tests on over 100 crystals, our DFT code's and VASP's mean charges of an element differed by 0.01 e in the median, and by about 0.3 e at most, in perchlorates, where our DFT code's match a calculation with all the electrons."}, "notes": ["Sites are numbered by element in the order of the structure's list, and are given only where an element's atoms differ by 0.05 e or more.", "A Bader charge is not an oxidation state: in a salt it's usually smaller, and in an alloy it also counts how the atoms share the space.", "Our own script averages the atoms' charges, and gives any maximum of the density on a bond between two like atoms of a non-metal or metalloid to those atoms.", "The values leave out spin–orbit coupling.", "The remaining notes are on the crystal's structure and ground state.", "The gap in r²SCAN+rVV10 is typically 20 to 30% too narrow, by our tests."], "structure": {"cell": {"a": 11.219, "b": 7.486, "c": 18.382, "beta": 97.78}, "sites": [["K", "8f", 0.2492, 0.1593, 0.1172], ["Na", "8f", 0.1399, 0.3627, 0.6662], ["Sn", "4e", 0, 0.0971, 0.25], ["Sn", "8f", 0.1011, 0.1656, 0.4662], ["S", "8f", 0.0114, 0.1422, 0.9297], ["S", "8f", 0.0235, 0.3228, 0.3506], ["S", "8f", 0.1805, 0.0639, 0.7559], ["S", "8f", 0.1963, 0.4561, 0.5242]], "relaxed_in": "r²SCAN+rVV10", "starting_structure": "a calculated one from the Open Quantum Materials Database"}, "values": {"mean_charges_e": {"K": 0.83, "Na": 0.86, "Sn": 1.63, "S": -1.03}, "charges_of_unlike_sites_e": {"Sn1": 1.59, "Sn2": 1.65, "S1": -1.02, "S2": -0.99, "S3": -1.12, "S4": -1.01}, "mean_basin_volumes_Å3": {"K": 20.8, "Na": 10.0, "Sn": 17.0, "S": 33.5}}, "ground_state": {"method": "r²SCAN+rVV10", "program": "our DFT code", "energy_above_hull_meV_per_atom": 10, "magnetic_order": "none"}, "run_times": {"this_property": ["Our DFT code, r²SCAN+rVV10 single point with Bader charges (30 atoms, 50 k-points): 35 s on 16 vCPUs (Intel Xeon)."]}}